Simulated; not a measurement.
{"formula": "La4Co3Al16", "space_group": "P4/mmm", "property": "relaxed structure and formation energy", "method": {"name": "r²SCAN", "program": "dft", "known_error": "On alloys and other crystals with few anions or none in our tests, it missed measured formation enthalpies by 0.05 eV per atom and volumes by 1.5% on average. Its competing phases and elements may have used any of our builds. Put on one zero, their energies agreed within 0.13 meV per atom in nine of ten, but about one magnetic run in fifty ended in another state."}, "notes": ["A learned potential took the relaxation's first steps, and DFT finished it. No distortion of lower symmetry was looked for, except any that an order of spins or orbitals brings, so the crystal may be unstable against one.", "The hull is built from a list of measured and predicted phases of these elements, in the same method. Most of those were relaxed by a learned potential and then loosely by DFT, which in a few left the potential's cell as it was.", "In our tests the cohesive energies of 22 transition metals missed by 0.4 eV per atom on average, and a compound carries its elements' errors in proportion.", "The states at the Fermi level are averaged over about 0.1 eV.", "A label such as Co1 counts that element's sites, in the structure's order.", "The formation energy is relative to double hcp La, ferromagnetic fcc Co (lower in r²SCAN than its usual form) and fcc Al.", "Our list of phases has no other structure of this formula, so none was compared.", "r²SCAN puts the magnetic metals Cr, Fe and Co too low in energy beside many of their compounds, so one that has been made can seem unstable, most of all where that element is among its competing phases. In our tests, the formation energies of CoSb, Co₂P, Zr₂Co, HfCo₂, FeGe, FeSi and Cr₃Si lay about 0.1 to 0.2 eV per atom above measured ones, but those of Pt's alloys with Cr or Fe (CrPt₃, FePt, FePt₃ and Fe₃Pt) lay about as far below."], "values": {"formation_energy_eV_per_atom": -0.388, "energy_above_hull_meV_per_atom": 98, "cohesive_energy_eV_per_atom": 4.19, "band_gap_eV": 0.0, "states_at_fermi_level_per_eV_per_atom": 0.22, "unenhanced_sommerfeld_coefficient_mJ_per_K2_per_mol_of_atoms": 0.52, "density_g_per_cm3": 4.44, "volume_Å3_per_atom": 18.93, "magnetic_order": "none", "dimensions_of_bonding": 3, "is_polar": false, "nearest_neighbours_Å": {"Co–Al": 2.41, "Al–Al": 2.55, "La–Al": 3.08}, "neighbours": {"La": "12 Al at 3.08 to 3.13 Å", "Co1": "6 Al (4 at 2.41 and 2 at 2.48 Å) [octahedron]", "Co2": "8 Al at 2.52 Å [cube]", "Al1 and Al3": "1 Co at 2.41 to 2.48 Å, 4 Al at 2.76 to 2.93 Å and 4 La at 3.09 to 3.13 Å", "Al2": "8 Al (4 at 2.93 and 4 at 3.16 Å) and 4 La at 3.08 Å [cuboctahedron]", "Al4": "2 Co at 2.52 Å, 7 Al (1 at 2.55 and 6 at 2.93 to 3.16 Å) and 2 La at 3.11 Å"}, "shortest_distances_of_other_pairs_Å": {"La–Co": 3.5}, "lowest_mixture_of_other_formulas": [{"formula": "LaCoAl4", "space_group": "Pmma", "share_of_atoms": 0.652, "formation_energy_eV_per_atom": -0.503, "structure_is_from": "the Materials Project"}, {"formula": "LaAl3", "space_group": "P6_3/mmc", "share_of_atoms": 0.217, "formation_energy_eV_per_atom": -0.481, "structure_is_from": "the Materials Project"}, {"formula": "LaCo2Al9", "space_group": "P6/mmm", "share_of_atoms": 0.13, "formation_energy_eV_per_atom": -0.418, "structure_is_from": "Alexandria"}], "energy_above_that_mixture_meV_per_atom": 98}, "structure": {"cell": {"a": 6.158, "c": 11.478}, "sites": [["La", "4i", 0, 0.5, 0.1952], ["Co", "1a", 0, 0, 0], ["Co", "2e", 0, 0.5, 0.5], ["Al", "2g", 0, 0, 0.2162], ["Al", "2h", 0.5, 0.5, 0.1904], ["Al", "4j", 0.2763, 0.2763, 0], ["Al", "8r", 0.2484, 0.2484, 0.3889]], "relaxed_in": "r²SCAN", "before_relaxation": {"source": "a guess, made by putting other elements into a known structure and scaling its cell", "space_group": "P4/mmm", "cell": {"a": 6.197, "c": 11.45}, "sites": [["La", "4i", 0, 0.5, 0.192], ["Co", "1a", 0, 0, 0], ["Co", "2e", 0, 0.5, 0.5], ["Al", "2g", 0, 0, 0.2123], ["Al", "2h", 0.5, 0.5, 0.1938], ["Al", "4j", 0.2746, 0.2746, 0], ["Al", "8r", 0.2499, 0.2499, 0.3809]]}}, "notes_on_the_results": {"notes": ["No lower state came from starting with parallel or opposed spins."]}, "run_times": {"relaxation_and_ground_state": ["The learned potential PET-OMat, first guess at the structure, which DFT may not use (23 atoms): 8 s on 4 vCPUs (AMD EPYC).", "r²SCAN single point, 2 runs (23 atoms): 12 s (72 k-points, light settings) and 26 s (32 k-points, spin-polarised) on 4 vCPUs (AMD EPYC).", "r²SCAN single point, 7 runs: from 9 s (23 atoms, 72 k-points, spin-polarised, light settings) to 25 s (46 atoms, 36 k-points, spin-polarised, light settings) on 16 vCPUs (AMD EPYC), summing to 1.8 min.", "r²SCAN relaxation (23 atoms, 100 k-points, 5 steps): 13 s on 16 vCPUs (AMD EPYC).", "r²SCAN single point with band energies (23 atoms, 100 k-points, bands at 78 k-points): 18 s on 16 vCPUs (AMD EPYC).", "Together these used 41 vCPU-minutes."]}}